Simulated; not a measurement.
{"compound": "Ga(C3H9Sb)Cl3", "formula": "C3H9Cl3GaSb", "g_per_mol": 342.9, "ligands_with_charges_guessed_from_their_bond_lengths": {"C3H9Sb": "[CH3][Sb]([CH3])[CH3], bound by 1 Sb", "Cl": "[Cl-], bound by 1 Cl"}, "crystal": "The start is a measured structure (at 173 K, Christian Hering et al., 2012, doi:10.1021/ic300770b; COD 4329845). As it's used here, it's in Pnma and is made of molecules, with 4 C3H9Cl3GaSb in a primitive cell.", "method": "Plane-wave PAW DFT in VASP 6.6.1, at 520 eV, without spin–orbit coupling. rev-vdW-DF2 relaxed the crystal, with its cell and in its starting symmetry unless a mode at Γ proved clearly unstable, and the free molecule. r²SCAN-D4, r²SCAN+rVV10 and, in all but the dearest crystals, PBE0-D4 are single points on those structures. The compound is taken to stay this crystal and to evaporate whole: melting, other crystal forms, the loss of a ligand and decomposition weren't calculated, so a value doesn't show that it can be sublimed. Each molecule is in a cube that keeps it over 9 Å from its images, with a dipole correction. The crystal's k-mesh is 3×2×1 for its energies, in a primitive cell of 6.4×10.0×15.4 Å. PBE0's exact exchange is cut off at 7 Å in both phases. No larger or smaller molecule was tried in the vapour. Every method shares rev-vdW-DF2's harmonic vibrations. The crystal has no thermal expansion or disorder, which overstates the entropy of sublimation and the pressure. The gas is ideal, with one conformer and any mirror image. Above its melting point the real pressure is the liquid's, which is lower. The vibrations come from finite differences, of 0.007 Å in the gas and 0.015 Å in the crystal, in a cell of 136 atoms at one k-point, with Phonopy and no dipole–dipole correction. Imaginary modes count as real, and none as under 8 cm⁻¹. By our own approximation, each group that can turn has a weak further spring, so that its entropy tends to a free rotor's and doesn't grow without limit.", "known_errors": ["In a check against measurements, rev-vdW-DF2 met our marks for enthalpies and temperatures, but missed our mark for changes between like compounds. They're mostly halides, carbonyls, cyclopentadienyls and β-diketonates, with no amide or alkoxide. Some vibrations, single points and gases' shapes were redone after its first scores.", "On 69 measured crystals the enthalpy's mean error was 13% in rev-vdW-DF2, 13% in r²SCAN-D4, 19% in r²SCAN+rVV10 and 11% in PBE0-D4, with biases of +8%, +3%, +17% and +3%. Part of that is the measurements', as two of one compound differ by 13% on average, in the 39 that have several. In rev-vdW-DF2 the change between 92 like pairs was off by 14 kJ/mol (81% of its mean size), with the right sign in 40 of the 53 changes of 10 kJ/mol or more.", "On 29, the kelvins at which a measured pressure is reached were off by 8%, 12%, 8% and 12%, in that order of methods, and the pressures by a mean 1.0, 1.6, 1.0 and 1.7 powers of ten. For the 16 metal-organics, hypothetical packings included, log10 of the calculated pressure over the measured one averaged +1.2, +1.9, +0.1 and +2.4, and 9 M(acac)3's entropies of sublimation were 12 to 20% too high, which r²SCAN+rVV10's high enthalpies offset.", "Hypothetical packings were off by 24% in 25 enthalpies and 15% in 6 temperatures, in rev-vdW-DF2. The worst temperature, ZrBr4's, was off by -44%.", "A second DFT program, our DFT code, repeated 44 early crystals' static energies on the same structures. It differed by a mean 1.5% in r²SCAN+rVV10, but was always lower in rev-vdW-DF2: by 4 to 7% for compounds with carbon, and by up to 18% for halides.", "In small crystals, 680 eV (six tested) or finer grids (five) moved the static energies by 0.6% at most. Another 3 Å on the least vacuum and the mesh's least repeat (eleven) moved them by up to 0.3%, or 2% in SbI3. A larger cell for the vibrations moved six crystals' entropies by up to 1.6%, and their lowest optical modes by up to 7%, but in 39 whose first cell had forces of over 0.04 eV/Å it moved the entropy by up to 6%, and in 17 of those a low mode by 10 to 58%. ", "For a random 30 early molecules of over 35 atoms, a longer search of the gas's shapes, from another seed, gained at most 0.6 kJ/mol (0.3% of the static energy). "], "spin": {"net_unpaired_electrons": "0", "about": "No other spin of the crystal's own molecule was calculated."}, "sublimation": [{"change": "Ga(C3H9Sb)Cl3, crystal → Ga(C3H9Sb)Cl3, gas", "static_energy_kJ_per_mol": {"rev-vdW-DF2": 124.0, "r²SCAN-D4": 120.1, "r²SCAN+rVV10": 127.9, "PBE0-D4": 131.1, "range": "11.0 kJ/mol, 9% of their mean size"}, "enthalpy_at_298_K_kJ_per_mol": {"rev-vdW-DF2": 117.8, "r²SCAN-D4": 113.9, "r²SCAN+rVV10": 121.8, "PBE0-D4": 125.0, "range": "11.1 kJ/mol, 9% of their mean size"}, "entropy_at_298_K_and_1_bar_J_per_mol_K": 227, "zero_point_change_kJ_per_mol": -4.3}], "vapour_pressure_over_the_crystal": {"°C": [25, 100, 150, 200], "log10_Pa": {"r²SCAN-D4": [-3.1, 0.9, 2.8, 4.2], "r²SCAN+rVV10": [-4.4, -0.2, 1.8, 3.4], "PBE0-D4": [-5.0, -0.6, 1.4, 3.0]}, "K_at_which_it_is_133_Pa_(1_Torr)": {"rev-vdW-DF2": 418, "r²SCAN-D4": 404, "r²SCAN+rVV10": 433, "PBE0-D4": 444, "range": "40 K, 9% of their mean size"}}, "parts_of_the_first_static_energy_kJ_per_mol": {"parting_the_rigid_molecules_in_rev-vdW-DF2": 142.1, "their_relaxing_in_the_gas_in_rev-vdW-DF2": -18.2, "the_D4_term_of_r²SCAN-D4": 49.3, "the_D4_term_of_PBE0-D4": 96.7}, "in_rev-vdW-DF2": {"mean_bonds_Å": {"measured": {"Ga–Cl": 2.174, "Ga–Sb": 2.612}, "relaxed_crystal": {"Ga–Cl": 2.209, "Ga–Sb": 2.641}, "gas": {"Ga–Cl": 2.174, "Ga–Sb": 2.699}}, "crystal": {"density_g_per_cm3": 2.314, "short_contacts_between_molecules_Å": {"Sb···Cl": 3.8, "Cl···H": 2.79, "Cl···C": 3.58, "Ga···Cl": 3.96}, "lowest_optical_modes_at_Γ_cm-1": "4 17 32 33 36 36 38 42 44 44 45 45", "space_group": "Pnma", "hall_symbol": "-P 2ac 2n", "cell_Å_and_degrees": [15.365, 9.995, 6.408, 90.0, 90.0, 90.0], "fractional_sites": "Sb 0.6254 0.2500 0.1754; Ga 0.4669 0.2500 0.0160; Cl 0.4682 0.2500 0.6731; Cl 0.3966 0.0721 0.1341; C 0.7277 0.2500 0.9472; C 0.6517 0.0838 0.3762; H 0.7903 0.2500 0.0298; H 0.7208 0.1597 0.8512; H 0.7181 0.0968 0.4368; H 0.6458 0.9908 0.2866; H 0.6034 0.0855 0.5023"}, "gas": {"Ga(C3H9Sb)Cl3": {"search": "The learned potential OrbMol-v2 relaxed 16 shaken starts, with any groups turned, and no other isomer tried. DFT relaxed the shape that it has in the crystal's start, and the potential's lowest. The second ended lower, by 1.3 kJ/mol.", "ligand_atoms_at_bonding_distance": "Ga has 3 Cl and 1 Sb", "dipole_D": 8.18, "symmetry_within_0.3_Å": {"symmetry_number": 3}, "lowest_modes_cm-1": "9 21 21 87 87 95 97 109 109 122 122 136", "structure_Å": "Sb -0.035 0.051 1.402; Ga 0.032 -0.047 -1.294; Cl 2.085 0.512 -1.741; Cl -0.478 -2.119 -1.710; Cl -1.474 1.414 -1.863; C 1.320 -1.257 2.445; C -1.913 -0.438 2.334; C 0.416 1.952 2.306; H 1.192 -1.119 3.527; H 1.095 -2.293 2.163; H 2.346 -1.009 2.148; H -1.805 -0.360 3.424; H -2.191 -1.460 2.050; H -2.676 0.264 1.975; H 0.354 1.856 3.397; H 1.427 2.252 2.006; H -0.310 2.692 1.947"}}}, "doubts": ["Some of these results are doubtful; see the notes after them."], "notes_on_the_results": {"doubts": ["Free Ga(C3H9Sb)Cl3 has 1 mode under 15 cm⁻¹ in size. Unless it's only a group's turning, such a mode swings too far in the harmonic model, and each may overstate the pressure two to four times."]}, "run_times": ["r²SCAN single point on a molecule, to choose its spin, in VASP (17 atoms): 93 s on 16 vCPUs (AMD EPYC).", "rev-vdW-DF2 relaxation of a crystal and its cell in VASP (68 atoms): 475 s on 16 vCPUs (AMD EPYC).", "rev-vdW-DF2 force constants of a crystal by finite differences in VASP (136 atoms): 5,600 s on 16 vCPUs (AMD EPYC).", "phonons and free energies from the force constants, in Phonopy (68 atoms): 3 s on 4 vCPUs (Intel Xeon).", "single points on a crystal, up to r²SCAN+rVV10, in VASP (68 atoms): 446 s on 16 vCPUs (Intel Xeon).", "single points on a crystal, up to PBE0, in VASP (68 atoms): 777 s on 16 vCPUs (AMD EPYC).", "rev-vdW-DF2 single point on a molecule in its crystal's shape, in VASP (17 atoms): 71 s on 16 vCPUs (AMD EPYC).", "a search of a molecule's shapes, with the learned potential OrbMol-v2 (17 atoms): 20 s on 8 vCPUs (AMD EPYC).", "rev-vdW-DF2 relaxation of a molecule in VASP, 2 runs (17 atoms): 216 to 280 s each on 16 vCPUs (AMD EPYC).", "rev-vdW-DF2 force constants of a molecule by finite differences in VASP (17 atoms): 1,048 s on 16 vCPUs (Intel Xeon).", "single points on a molecule, up to r²SCAN+rVV10, in VASP (17 atoms): 285 s on 16 vCPUs (AMD EPYC).", "single points on a molecule, up to PBE0, in VASP (17 atoms): 77 s on 16 vCPUs (AMD EPYC)."]}